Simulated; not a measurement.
{"formula": "Ti3GaB4", "space_group": "Pmmm", "property": "electric field gradients and quadrupole couplings", "method": {"name": "r²SCAN", "program": "dft", "known_error": "In our tests on 74 crystals, 83 quadrupole couplings of various elements lay typically 10% from the measured ones, and within 25% four times in five, though small ones can be far off."}, "notes": ["The gradients are for atoms at rest. Vzz is the tensor's principal value of largest size. A coupling is the size of eQVzz/h, for the isotope's tabulated quadrupole moment Q (Stone, IAEA, INDC(NDS)-0833, 2021). A site's number counts its element's sites in the structure's order."], "values": {"sites": {"Ti1": {"Vzz_1e21_V_per_m2": 1.8, "asymmetry": 0.39, "isotope": "49Ti", "quadrupole_coupling_size_MHz": 10.8, "highest_NQR_line_MHz": 2.27}, "Ti2": {"Vzz_1e21_V_per_m2": -1.34, "asymmetry": 0.09, "isotope": "49Ti", "quadrupole_coupling_size_MHz": 7.99, "highest_NQR_line_MHz": 1.71}, "Ga": {"Vzz_1e21_V_per_m2": 2.05, "asymmetry": 0.0, "Vzz_axis": "along a", "isotope": "69Ga", "quadrupole_coupling_size_MHz": 8.48, "highest_NQR_line_MHz": 4.24}, "B1": {"Vzz_1e21_V_per_m2": 0.69, "asymmetry": 0.38, "isotope": "11B", "quadrupole_coupling_size_MHz": 0.677, "highest_NQR_line_MHz": 0.347}, "B2": {"Vzz_1e21_V_per_m2": 0.14, "asymmetry": 0.19, "isotope": "11B", "quadrupole_coupling_size_MHz": 0.139, "highest_NQR_line_MHz": 0.07}}}, "structure": {"cell": {"a": 3.029, "b": 3.3, "c": 8.134}, "sites": [["Ti", "1a", 0, 0, 0], ["Ti", "2s", 0.5, 0, 0.3084], ["Ga", "1g", 0, 0.5, 0.5], ["B", "2r", 0, 0.5, 0.2154], ["B", "2t", 0.5, 0.5, 0.1094]], "relaxed_in": "r²SCAN", "starting_structure": "a calculated one from the Open Quantum Materials Database"}, "ground_state": {"method": "r²SCAN", "program": "dft", "energy_above_hull_meV_per_atom": 67, "magnetic_order": "none"}, "notes_on_the_results": {"notes": ["By Löwdin's projections, Ga's p orbital along the axis of Vzz holds 0.83 electrons, and the two across it 0.80 each on average. These counts move charge from anions to cations, so they compare only between sites with like neighbours, and to about 0.03 electron. In our tests an imbalance of under 0.2 electron followed the gradient poorly.", "At Ti1, Ti2, B1 and B2, a coarser mesh of k-points may change the gradient by up to a quarter, or by 0.04 × 10²¹ V/m² where it is small."]}, "run_times": {"this_property": ["r²SCAN single point with electric field gradients, 2 runs (8 atoms): 8 s (2,340 k-points) and 15 s (4,788 k-points) on 16 vCPUs (AMD EPYC).", "r²SCAN single point (8 atoms, 1,080 k-points): 21 s on 4 vCPUs (AMD EPYC).", "Together these used 7.5 vCPU-minutes."]}}